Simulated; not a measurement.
{"material": "rutile TiO₂ with 2 Al for Ti and 1 O vacancy in 16 formula units, in the lowest arrangement found, as a (100) film at −2% biaxial strain", "wanted": "its permittivity, soft modes and gap, as a capacitor's dielectric", "series": ["rutile TiO₂ with 2 Al for Ti and 1 O vacancy in 16 formula units, in the lowest arrangement found, as a (hkl) film at −2% biaxial strain: the film's plane changes", "rutile TiO₂ with 2 Al for Ti and 1 O vacancy in 16 formula units, in the lowest arrangement found, as a (100) film under biaxial strain: the strain changes", "rutile TiO₂ with n times 2 Al for Ti and 1 O vacancy, in the lowest arrangement found, as a (100) film at −2% biaxial strain: the share changes"], "method": "Plane-wave PAW DFT in VASP 6.6.1 (a patched build, r10), at 0 K and without spin, in a neutral periodic cell, Ti₁₄Al₂O₃₁. It has a cutoff of 600 eV, mostly the GW potentials, a correction for Pulay stress, and 8 k-points, moved a quarter of a step off Γ. The learned potential PET-MAD relaxed all 44 distinct arrangements of the added and missing atoms, and the film keeps the stress-free cell's. It then searched for distortions from 33 shaken starts, and PBEsol relaxed its lowest minimum. The arrangements had two searches, of which the second and longer favoured symmetric ones, and replaced the first only if PBEsol put it 3 meV per formula unit lower. Each functional relaxed the atoms and the lattice itself, and went on downhill wherever a vibration at Γ was unstable, alone or with a strain, whose stiffness was taken from the learned potential. So only distortions with this cell's period were tried. The film is a bulk cell with no surfaces, which can stretch and shear out of its plane. Its strain is counted from the stress-free cell's lattice in the same functional, with the shear that its dopants' order gives it, and is positive in tension. Force constants are by central differences: along all 138 directions in PBEsol, and along the soft and polar ones (13 in r²SCAN+rVV10 and 13 in the LDA) in the others, with PBEsol's between the rest. Optical permittivities and Born charges are by perturbation theory, which VASP doesn't have for meta-GGAs. So each permittivity that is labelled r²SCAN+rVV10 has that functional's structure and forces, but PBEsol's optical part and Born charges on that structure. For fields of 1 MV/cm, the atoms are relaxed at fixed strain under the field's forces on their zero-field Born charges, with the symmetry that the field leaves. Gaps are on a finer mesh through Γ. A hybrid's is for the r²SCAN+rVV10 structure, as PBEsol's gap there plus the hybrid's change from it on a coarse mesh. The dielectric-dependent hybrid is PBE0 with its share of exact exchange set to 1 over PBEsol's mean optical permittivity there.", "definitions": "Permittivities are relative and at fixed strain, for one domain with classical ions at 0 K, and have no part from moving walls, hopping defects or carriers. a, b and c are the conventional axes of the ideal rutile structure, as this cell deforms them. Where it shears them, values along a, b and c are along the three perpendicular directions that lie nearest to them. A mean is a third of the trace. A numerical range is for every force constant being 0.1 eV/Å² stiffer or softer, and a permittivity is given as over a value where a direction that carries a dipole is too flat to resolve. The permittivity between two fields is the change in electric displacement over the change in field, each applied to the relaxed cell. An axis's soft mode is the lowest transverse vibration that gives at least a tenth of the ions' permittivity along it, or else the one that gives most. Where several give about a tenth, a slight change in the forces can change which that is. Even with no strain, a film's plane can split equal vibrations, and so their share. A negative frequency is an imaginary one. A polar distortion is one that allows a polarisation which the ions on their ideal sites wouldn't, and may be only a dopant's off-centring. Shifts are from the nearest ideal sites, less the anions' mean shift. Their polarisation has no part from the electrons, and includes that of the atoms that move around a dopant or vacancy, which isn't ferroelectricity. Space groups hold within 0.012 Å, and coordinations are Hoppe's effective ones. A cell's framework is the bonds of the cations on Ti's sites, up to 1.3 times each one's mean length. The cell counts as its phase while it keeps most of the ideal framework's bonds, gains few others, and keeps roughly its shape, so it may be tilted, distorted, or rebuilt around a dopant.", "known_errors": ["Against measurements, where the first method is judged by marks that were set beforehand. In these checks alone, a cell with any polar distortion counts as having a 1/ε of 0, since none of the measured crystals is ferroelectric.", "1/ε of rutile, anatase, SnO₂ and GeO₂ at room temperature, in r²SCAN+rVV10, PBEsol and the LDA: 7 values are off by a mean 27%, 31% and 21%, or with signs −23%, −31% and −19% (mark 20%). That misses.", "1/ε of rutile, titanates and BaZrO₃ under 50 K, in r²SCAN+rVV10, PBEsol and the LDA: 6 values are off by a mean 32%, 49% and 31%, or with signs −27%, −49% and −2.7% (mark 20%). That misses.", "1/ε between undoped oxides or their axes, in r²SCAN+rVV10, PBEsol and the LDA: 20 changes are off by 23%, 24% and 26% of their mean size (mark 50%); the sign is right in 20, 20 and 20 of 20 (mark 80%). That passes. Scored again afterwards, with each polar cell's own permittivity: 20 changes are off by 24%, 26% and 26% of their mean size; the sign is right in 20, 19 and 20 of 20.", "1/ε with doping or alloying, in rutile, perovskites and MgO, where Al in rutile has only a sign, in r²SCAN+rVV10, PBEsol and the LDA: 7 changes are off by 132%, 122% and 136% of their mean size (mark 50%); the sign is right in 8, 5 and 7 of 10 (mark 80%). That misses. Scored again afterwards, with each polar cell's own permittivity: 7 changes are off by 62%, 72% and 63% of their mean size; the sign is right in 8, 6 and 7 of 10.", "Anatase's soft mode under strain, with no measurement on strained rutile, in r²SCAN+rVV10, PBEsol and the LDA: 3 changes are off by 113%, 121% and 62% of their mean size (mark 50%); the sign is right in 3, 3 and 3 of 3 (mark 100%). That misses.", "SrTiO₃'s permittivity between ±1 MV/cm at room temperature, from a fit that is probably extrapolated, and which of two directions in rutile a field lowers more, in r²SCAN+rVV10, PBEsol and the LDA: 1 value is off by 39%, 54% and 17%, or with signs 39%, 54% and 17% (mark 30%); the sign is right in 1, 1 and 1 of 1 (mark 100%). That misses.", "Undoped oxides' soft modes at room temperature, in r²SCAN+rVV10, PBEsol and the LDA: 11 values are off by a mean 17%, 27% and 15%, or with signs −14%, −27% and −9% (mark 15%). That misses.", "Lattice constants from rutile to RuO₂, IrO₂ and SnO₂, in r²SCAN+rVV10, PBEsol and the LDA: 6 changes are off by 10%, 17% and 16% of their mean size (mark 20%); the sign is right in 6, 6 and 6 of 6 (mark 100%). That passes.", "Undoped oxides' lattice constants at room temperature, in r²SCAN+rVV10, PBEsol and the LDA: 12 values are off by a mean 0.2%, 0.3% and 1.2%, or with signs −0.2%, −0.3% and −1.2% (mark 0.5%). That passes.", "Undoped oxides' optical permittivity, which for the first method is PBEsol's on its structure, in r²SCAN+rVV10, PBEsol and the LDA: 7 values are off by a mean 15%, 16% and 15%, or with signs 15%, 16% and 15% (mark 10%). That misses.", "Undoped oxides' gaps, mostly optical ones, in HSE06, the dielectric-dependent hybrid, r²SCAN+rVV10, PBEsol and the LDA: 18 values are off by a mean 8%, 6%, 29%, 42% and 40%, or with signs −2.6%, 3.0%, −29%, −42% and −40% (mark 10%); 11 changes are off by 38%, 20%, 38%, 48% and 43% of their mean size (mark 50%); the sign is right in 10, 11, 10, 9 and 10 of 11 (mark 80%). That passes.", "Undoped rutile TiO₂ is much too soft here. Its permittivity in r²SCAN+rVV10 is about 270 along a and 440 along c, against a measured 90 and 167 at room temperature, and 115 and 251 at 4 K (Samara and Peercy). So it probably turns polar too readily with strain or dopants. In PBEsol even the stress-free crystal distorts, by its vibration at (½, ½, ¼), which the real one doesn't.", "A ferroelectric cell's permittivity is that of one frozen domain. So a dopant or strain that makes it more polar can lower it here, and yet raise it at room temperature, by bringing the Curie point nearer. No such permittivity has a check against measurements.", "A finer k-mesh moved a soft mode's force constant by up to 0.1 eV/Å² in rutile, anatase and SrTiO₃, which is about 3% of a permittivity of 100, and 30% of one of 1,000. Equivalent axes can differ by as much. Four cases were repeated whole on finer meshes, which moved their gaps by under 1%.", "In the first 63 repeats in Quantum ESPRESSO, with other potentials, PBEsol's 1/ε differed by a median 3%. Soft crystals differed more: KTaO₃'s permittivity was about 330 here and 2,500 there, and BaO's 109 and 75.", "A doped cell is one arrangement, and not an average over them. So the arrangement, and the cell's shape, can decide the sign of a change, and of a trend with the share.", "The learned potential slightly favours polar forms. Of the first 135 cells that were searched again from another seed, two ended lower, by 1 and 4 meV per formula unit. "], "doubts": ["Some of these results are doubtful; see the notes after them."], "static_permittivity_normal_to_the_film": {"r²SCAN+rVV10": 79.7, "PBEsol": 114, "LDA": 72.3}, "static_permittivity_along_a_b_c": {"r²SCAN+rVV10": [80.0, 63.8, 166], "PBEsol": [115, 86.6, 341], "LDA": [72.6, 57.3, 154]}, "mean_static_permittivity": {"r²SCAN+rVV10": 103, "PBEsol": 181, "LDA": 94.5}, "principal_static_permittivities": {"r²SCAN+rVV10": [51.6, 92.2, 166], "PBEsol": [58.7, 143, 341], "LDA": [49.4, 80.5, 154]}, "optical_permittivity_along_a_b_c": {"PBEsol on the r²SCAN+rVV10 structure": [6.28, 6.03, 7.62], "PBEsol": [6.25, 6.01, 7.62], "LDA": [6.34, 6.09, 7.66]}, "normal to the film": {"static_permittivity's_numerical_range": {"r²SCAN+rVV10": [76.4, 83.4], "PBEsol": [106, 124], "LDA": [69.7, 75.3]}, "permittivity_between_fields_of_±1_MV_per_cm": {"r²SCAN+rVV10": 76.3, "PBEsol": 96.4, "LDA": 70.1}, "polarisation_gained_in_each_field_uC_per_cm2": {"r²SCAN+rVV10": [6.87, 6.48], "PBEsol": [8.68, 8.22], "LDA": [6.14, 6.09]}, "energy_stored_in_each_field_J_per_cm3": {"r²SCAN+rVV10": [3.4, 3.14], "PBEsol": [4.0, 3.78], "LDA": [3.02, 2.99]}}, "soft_mode_along_a_b_c_per_cm": {"r²SCAN+rVV10": [90, 90, 88], "PBEsol": [73, 73, 66], "LDA": [92, 92, 95]}, "its_share_of_the_ions'_permittivity": {"r²SCAN+rVV10": [0.41, 0.34, 0.29], "PBEsol": [0.56, 0.47, 0.69], "LDA": [0.35, 0.26, 0.22]}, "the_cell's_lowest_and_highest_optical_vibration_per_cm": {"PBEsol": [66, 896]}, "gap_eV": {"r²SCAN+rVV10": 2.4, "PBEsol": 2.03, "LDA": 2.02, "HSE06": 3.58, "dielectric-dependent hybrid": 3.4}, "dielectric-dependent_hybrid's_share_of_exact_exchange": 0.151, "space_group": {"r²SCAN+rVV10": "Cm, whose arrangement is itself polar", "PBEsol": "Cm, whose arrangement is itself polar", "LDA": "Cm, whose arrangement is itself polar"}, "a_b_c_A": {"r²SCAN+rVV10": [4.68, 4.477, 2.882], "PBEsol": [4.691, 4.488, 2.874], "LDA": [4.651, 4.446, 2.854]}, "angles_deg": {"r²SCAN+rVV10": [90.0, 90.0, 88.9], "PBEsol": [90.0, 90.0, 88.8], "LDA": [90.0, 90.0, 88.9]}, "volume_per_formula_unit_A3": {"r²SCAN+rVV10": 30.19, "PBEsol": 30.25, "LDA": 29.5}, "mean_polar_shift_of_Ti_along_a_b_c_A": {"r²SCAN+rVV10": [0.036, 0.033, 0.0], "PBEsol": [0.038, 0.034, 0.0], "LDA": [0.037, 0.032, 0.0]}, "polarisation_of_the_ions'_shifts_by_formal_charges_uC_per_cm2": {"r²SCAN+rVV10": 7.8, "PBEsol": 8.1, "LDA": 7.9}, "as_a_film": {"normal_along_a_b_c": [1.0, -0.01, 0.0], "mean_stress_in_the_plane_GPa": {"r²SCAN+rVV10": -6.5, "PBEsol": -6.0, "LDA": -6.3}, "energy_over_the_stress-free_cell_meV_per_formula_unit": {"r²SCAN+rVV10": 24.7, "PBEsol": 23.0, "LDA": 23.4}}, "what_explains_them_in_r²SCAN+rVV10": {"by_element": {"Al": {"mean_bond_A": 1.888, "shortest_bond_A": 1.843, "coordination": 5.9, "largest_shift_A": 0.08, "mean_PBEsol_born_charge_along_a_b_c_e": [3.95, 3.82, 3.45]}, "Ti": {"mean_bond_A": 1.925, "shortest_bond_A": 1.742, "coordination": 5.6, "largest_shift_A": 0.38, "mean_PBEsol_born_charge_along_a_b_c_e": [5.6, 5.27, 7.1]}, "O": {"largest_shift_A": 0.19, "mean_PBEsol_born_charge_along_a_b_c_e": [-2.78, -2.63, -3.43]}}, "framework's_bonds": {"ideal": 93, "lost": 0, "new": 0}, "cations_on_the_sites_beside_each_anion_vacancy": ["Ti Ti Ti"], "valence_edge": {"over_the_mean_potential_at_the_oxygen_cores_eV": 122.67, "elements'_shares": {"O": 0.96}}, "conduction_edge": {"over_the_mean_potential_at_the_oxygen_cores_eV": 125.07, "elements'_shares": {"Ti": 0.94, "O": 0.06}}}, "changes": {"from": "rutile TiO₂ with 2 Al for Ti and 1 O vacancy in 16 formula units, in the lowest arrangement found, as a (100) film at 0% biaxial strain", "1000 over the static permittivity normal to the film": {"r²SCAN+rVV10": 2.1, "PBEsol": -0.1, "LDA": 1.4, "methods_agree_on_the_sign": "too close to tell"}, "1000 over the mean static permittivity": {"r²SCAN+rVV10": 7.1, "PBEsol": -0.4, "LDA": 5.6, "methods_agree_on_the_sign": "no"}, "the permittivity between fields of ±1 MV/cm normal to the film": {"r²SCAN+rVV10": -10.8, "PBEsol": -10.6, "LDA": -6.6, "methods_agree_on_the_sign": "yes"}, "the gap, in eV": {"r²SCAN+rVV10": 0.09, "PBEsol": 0.02, "LDA": 0.09, "HSE06": 0.07, "dielectric-dependent hybrid": 0.1, "methods_agree_on_the_sign": "too close to tell"}}, "r²SCAN+rVV10_structure": {"cell_A": [[4.723, 4.524, 5.764], [4.723, 4.524, -5.764], [-4.638, 4.43, -5.764]], "fractional_positions": {"Al": "0.1224 0.3661 0.9987; 0.3648 0.1237 0.9987", "Ti": "0.0096 0.0100 0.9996; 0.1217 0.8742 0.4967; 0.0006 0.4925 0.5081; 0.3709 0.6250 0.4967; 0.2463 0.2476 0.4993; 0.6241 0.3712 0.5031; 0.4908 0.0027 0.4881; 0.8743 0.1211 0.5031; 0.2707 0.7630 0.9988; 0.6319 0.9150 0.0016; 0.4726 0.4688 0.0038; 0.9166 0.6303 0.0016; 0.7618 0.2719 0.9988; 0.7470 0.7470 0.4993", "O": "0.1010 0.0911 0.5105; 0.2269 0.2779 0.6995; 0.4777 0.0249 0.7011; 0.0133 0.4693 0.2960; 0.1217 0.5834 0.0104; 0.2663 0.2185 0.2989; 0.1440 0.1550 0.9891; 0.3421 0.3304 0.0116; 0.5938 0.1114 0.0104; 0.0221 0.9621 0.8053; 0.2863 0.7168 0.8069; 0.1452 0.6544 0.4908; 0.3476 0.8448 0.5027; 0.5237 0.4794 0.8069; 0.2277 0.7786 0.1945; 0.3943 0.4049 0.4904; 0.6016 0.5905 0.5105; 0.7674 0.2168 0.8053; 0.4876 0.5329 0.1951; 0.6431 0.1563 0.4868; 0.8544 0.3369 0.5175; 0.7279 0.2926 0.1951; 0.9731 0.0333 0.1945; 0.7260 0.7766 0.7011; 0.9774 0.5274 0.6995; 0.5174 0.9674 0.2989; 0.3997 0.9146 0.9887; 0.7653 0.7173 0.2960; 0.8482 0.8373 0.0110; 0.9032 0.4110 0.9887; 0.8953 0.9039 0.4904"}}, "notes_on_the_results": {"doubts": ["In PBEsol the cell is polar, so its permittivity may be a frozen ferroelectric's, and far from that at room temperature."]}, "run_times": ["a search with the learned potential PET-MAD, 2 runs (47 atoms): 140 to 302 s each on 16 vCPUs (AMD EPYC).", "a search with the learned potential PET-MAD (47 atoms): 489 s on 32 vCPUs (AMD EPYC).", "PBEsol relaxation in VASP, 7 runs (47 atoms): 359 to 1,021 s each on 32 vCPUs (AMD EPYC, Intel Xeon).", "PBEsol forces on displaced atoms in VASP, 26 runs (47 atoms): 895 to 2,629 s each on 32 vCPUs (AMD EPYC, Intel Xeon).", "r²SCAN+rVV10 relaxation in VASP, 3 runs (47 atoms): 1,612 to 1,825 s each on 32 vCPUs (AMD EPYC).", "PBEsol permittivity and Born charges by perturbation theory in VASP, 3 runs (47 atoms): 2,773 to 4,740 s each on 32 vCPUs (AMD EPYC).", "r²SCAN+rVV10 forces on displaced atoms in VASP, 11 runs (47 atoms): 873 to 1,856 s each on 32 vCPUs (AMD EPYC, Intel Xeon).", "r²SCAN+rVV10 relaxation under constant forces in VASP, 2 runs (47 atoms): 1,024 to 1,997 s each on 32 vCPUs (AMD EPYC).", "r²SCAN+rVV10 levels on a fine mesh in VASP (47 atoms): 1,536 s on 32 vCPUs (AMD EPYC).", "PBEsol relaxation under constant forces in VASP, 2 runs (47 atoms): 795 to 832 s each on 32 vCPUs (AMD EPYC).", "PBEsol levels on a fine mesh in VASP, 3 runs (47 atoms): 510 to 850 s each on 32 vCPUs (AMD EPYC, Intel Xeon).", "LDA relaxation in VASP, 2 runs (47 atoms): 714 to 993 s each on 32 vCPUs (AMD EPYC).", "LDA forces on displaced atoms in VASP, 5 runs (47 atoms): 435 to 1,333 s each on 32 vCPUs (AMD EPYC).", "LDA permittivity and Born charges by perturbation theory in VASP (47 atoms): 2,584 s on 32 vCPUs (Intel Xeon).", "LDA relaxation under constant forces in VASP, 2 runs (47 atoms): 481 to 488 s each on 32 vCPUs (AMD EPYC).", "LDA levels on a fine mesh in VASP (47 atoms): 408 s on 32 vCPUs (Intel Xeon).", "HSE06 single point in VASP, 2 runs (47 atoms): 1,633 to 1,849 s each on 32 vCPUs (AMD EPYC, Intel Xeon).", "dielectric-dependent hybrid single point in VASP (47 atoms): 2,111 s on 32 vCPUs (AMD EPYC)."]}